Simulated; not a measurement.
{"formula": "InGeNbO6", "space_group": "P4_2nm", "property": "infrared spectrum", "method": {"name": "r²SCAN, from the harmonic vibrations at Γ and the Born charges", "program": "dft", "known_error": "In our tests of r²SCAN on 200 measured infrared and Raman lines of 41 crystals, half of the frequencies were within 1.6% and nine in ten within 7%, soft ones worst, but no intensity was compared with a measurement."}, "notes": ["By symmetry, the optical modes are 3B1 + 9B2, seen in Raman spectra alone; 8A1 + 14E, seen in both Raman and infrared spectra; and 3A2, seen in neither.", "Only a few kinds of bond are examined in naming a mode's motion, so it may also stretch others.", "The lines are at their harmonic, transverse frequencies. Stability away from Γ wasn't calculated. Intensities are areas, averaged over directions and for a mole of the formula as it's written. A relative one has the largest as 100, and is null where symmetry forbids the line. Brackets give the direction of the field that is absorbed. Only the main shares of the kinetic energy are given.", "The remaining notes are on the crystal's structure and ground state.", "The gap in r²SCAN is typically 20 to 30% too narrow, by our tests."], "structure": {"cell": {"a": 4.687, "c": 9.209}, "sites": [["In", "2a", 0, 0, 0], ["Ge", "2a", 0, 0, 0.3312], ["Nb", "2a", 0, 0, 0.6699], ["O", "4c", 0.1794, 0.1794, 0.4915], ["O", "4c", 0.1988, 0.1988, 0.1831], ["O", "4c", 0.2131, 0.2131, 0.8165]], "relaxed_in": "r²SCAN", "starting_structure": "a calculated one from the Alexandria database"}, "values": {"infrared_active_lines": 22, "strongest_line_cm-1": 378, "its_intensity_km_per_mol": 3235, "total_intensity_km_per_mol": 11442, "highest_polar_longitudinal_frequency_cm-1": 814, "lines": [{"frequency_cm-1": 86, "symmetry": "E (⊥ c)", "relative_intensity": 0, "raman_active": true, "kinetic_energy": "In 43%, Nb 43%"}, {"frequency_cm-1": 118, "symmetry": "E (⊥ c)", "relative_intensity": 0, "raman_active": true, "kinetic_energy": "In 40%, Ge 40%"}, {"frequency_cm-1": 131, "symmetry": "B1", "relative_intensity": null, "raman_active": true, "kinetic_energy": "O 100%"}, {"frequency_cm-1": 148, "symmetry": "B2", "relative_intensity": null, "raman_active": true, "kinetic_energy": "In 60%, Nb 17%, Ge 17%"}, {"frequency_cm-1": 187, "symmetry": "E (⊥ c)", "relative_intensity": 7, "raman_active": true, "kinetic_energy": "In 63%, O 19%"}, {"frequency_cm-1": 189, "symmetry": "A2", "relative_intensity": null, "raman_active": false, "kinetic_energy": "O 100%"}, {"frequency_cm-1": 249, "symmetry": "E (⊥ c)", "relative_intensity": 26, "raman_active": true, "kinetic_energy": "O 70%, Ge 25%"}, {"frequency_cm-1": 256, "symmetry": "E (⊥ c)", "relative_intensity": 70, "raman_active": true, "kinetic_energy": "Nb 57%, O 40%"}, {"frequency_cm-1": 258, "symmetry": "A2", "relative_intensity": null, "raman_active": false, "kinetic_energy": "O 100%"}, {"frequency_cm-1": 260, "symmetry": "A1 (∥ c)", "relative_intensity": 3, "raman_active": true, "kinetic_energy": "In 68%"}, {"frequency_cm-1": 265, "symmetry": "B2", "relative_intensity": null, "raman_active": true, "kinetic_energy": "Nb 57%, In 25%, O 16%"}, {"frequency_cm-1": 284, "symmetry": "B2", "relative_intensity": null, "raman_active": true, "kinetic_energy": "Ge 63%, O 22%"}, {"frequency_cm-1": 288, "symmetry": "E (⊥ c)", "relative_intensity": 23, "raman_active": true, "kinetic_energy": "O 57%, Ge 40%"}, {"frequency_cm-1": 297, "symmetry": "E (⊥ c)", "relative_intensity": 5, "raman_active": true, "kinetic_energy": "O 67%"}, {"frequency_cm-1": 316, "symmetry": "E (⊥ c)", "relative_intensity": 0, "raman_active": true, "kinetic_energy": "O 40%, Ge 30%, Nb 22%"}, {"frequency_cm-1": 319, "symmetry": "B1", "relative_intensity": null, "raman_active": true, "kinetic_energy": "O 100%"}, {"frequency_cm-1": 334, "symmetry": "A1 (∥ c)", "relative_intensity": 11, "raman_active": true, "kinetic_energy": "Nb 57%, Ge 37%"}, {"frequency_cm-1": 378, "symmetry": "A1 (∥ c)", "relative_intensity": 100, "raman_active": true, "kinetic_energy": "O 64%, Ge 31%"}, {"frequency_cm-1": 413, "symmetry": "E (⊥ c)", "relative_intensity": 1, "raman_active": true, "kinetic_energy": "O 92%"}, {"frequency_cm-1": 433, "symmetry": "B1", "relative_intensity": null, "raman_active": true, "kinetic_energy": "O 100%"}, {"frequency_cm-1": 445, "symmetry": "A2", "relative_intensity": null, "raman_active": false, "kinetic_energy": "O 100%"}, {"frequency_cm-1": 455, "symmetry": "E (⊥ c)", "relative_intensity": 3, "raman_active": true, "kinetic_energy": "O 93%"}, {"frequency_cm-1": 489, "symmetry": "E (⊥ c)", "relative_intensity": 22, "raman_active": true, "kinetic_energy": "O 98%", "motion": "stretches Nb–O"}, {"frequency_cm-1": 498, "symmetry": "B2", "relative_intensity": null, "raman_active": true, "kinetic_energy": "O 94%"}, {"frequency_cm-1": 519, "symmetry": "A1 (∥ c)", "relative_intensity": 5, "raman_active": true, "kinetic_energy": "O 99%"}, {"frequency_cm-1": 524, "symmetry": "B2", "relative_intensity": null, "raman_active": true, "kinetic_energy": "O 93%", "motion": "stretches Ge–O"}, {"frequency_cm-1": 529, "symmetry": "E (⊥ c)", "relative_intensity": 0, "raman_active": true, "kinetic_energy": "O 98%", "motion": "stretches Nb–O and Ge–O"}, {"frequency_cm-1": 531, "symmetry": "A1 (∥ c)", "relative_intensity": 0, "raman_active": true, "kinetic_energy": "O 99%", "motion": "stretches Ge–O"}, {"frequency_cm-1": 537, "symmetry": "E (⊥ c)", "relative_intensity": 44, "raman_active": true, "kinetic_energy": "O 91%", "motion": "stretches Ge–O"}, {"frequency_cm-1": 621, "symmetry": "A1 (∥ c)", "relative_intensity": 0, "raman_active": true, "kinetic_energy": "O 99%", "motion": "stretches Nb–O"}, {"frequency_cm-1": 632, "symmetry": "B2", "relative_intensity": null, "raman_active": true, "kinetic_energy": "O 95%", "motion": "stretches Nb–O"}, {"frequency_cm-1": 633, "symmetry": "E (⊥ c)", "relative_intensity": 31, "raman_active": true, "kinetic_energy": "O 96%", "motion": "stretches Nb–O and Ge–O"}, {"frequency_cm-1": 678, "symmetry": "B2", "relative_intensity": null, "raman_active": true, "kinetic_energy": "O 88%", "motion": "stretches Ge–O"}, {"frequency_cm-1": 713, "symmetry": "A1 (∥ c)", "relative_intensity": 1, "raman_active": true, "kinetic_energy": "O 99%", "motion": "stretches Ge–O"}, {"frequency_cm-1": 724, "symmetry": "B2", "relative_intensity": null, "raman_active": true, "kinetic_energy": "O 89%", "motion": "stretches Nb–O"}, {"frequency_cm-1": 803, "symmetry": "A1 (∥ c)", "relative_intensity": 1, "raman_active": true, "kinetic_energy": "O 100%", "motion": "stretches Nb–O and Ge–O"}, {"frequency_cm-1": 828, "symmetry": "B2", "relative_intensity": null, "raman_active": true, "kinetic_energy": "O 98%", "motion": "stretches Nb–O and Ge–O"}]}, "ground_state": {"method": "r²SCAN", "program": "dft", "energy_above_hull_meV_per_atom": 67, "magnetic_order": "none"}, "notes_on_the_results": {"notes": ["The Born charges, as means over directions and each element's atoms, are 3.60 for In, 4.78 for Ge, 6.84 for Nb and −2.53 for O. A line's dipole needn't follow from the mean Born charges, since their principal values run from −4.53 to −1.32 for O."]}, "run_times": {"this_property": ["r²SCAN DFPT Γ-point phonons, permittivity and Born charges with their ground state (18 atoms, 64 k-points, further k-points of its own for the field's response): 58 s on 16 vCPUs (Intel Xeon)."]}}